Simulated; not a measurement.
{"formula": "(H3O)4(SO4)2·9H2O", "space_group": "Cm", "property": "band gap", "method": {"name": "HSE06, without phonons or spin–orbit coupling, but for the values that name the coupling", "program": "dft", "known_error": "In our tests on crystals of molecules or rare-gas atoms, HSE06's gap was 2 to 4.6 eV narrower than our G₀W₀'s and 3.8 narrower than one measured band gap, though 0.3 above one edge of absorption."}, "notes": ["Coordinates of k are in the reciprocal axes of the conventional cell."], "caution": "The crystal's structure or ground state is in some doubt; see the notes after the results.", "structure": {"cell": {"a": 6.131, "b": 26.41, "c": 5.792, "beta": 111.07}, "sites": [["H", "2a", 0, 0, 0], ["H", "2a", 0.2346, 0, 0.7308], ["H", "4b", 0.0007, 0.2319, 0.2447], ["H", "4b", 0.0321, 0.0963, 0.2642], ["H", "4b", 0.0257, 0.2029, 0.526], ["H", "4b", 0.0733, 0.3951, 0.828], ["H", "4b", 0.0732, 0.4226, 0.5826], ["H", "4b", 0.0986, 0.0335, 0.475], ["H", "4b", 0.2273, 0.3277, 0.5771], ["H", "4b", 0.2473, 0.4672, 0.8917], ["H", "4b", 0.2372, 0.1955, 0.4132], ["H", "4b", 0.3202, 0.4194, 0.3417], ["H", "4b", 0.3557, 0.0299, 0.104], ["H", "4b", 0.3677, 0.2745, 0.8912], ["H", "4b", 0.4209, 0.2186, -0.0081], ["H", "4b", 0.4623, 0.347, 0.7852], ["S", "4b", 0.393, 0.1287, 0.1652], ["O", "2a", 0.1924, 0, 0.546], ["O", "2a", 0.2664, 0, 0.0164], ["O", "2a", 0.8309, 0, 0.9845], ["O", "4b", 0.0148, 0.4207, 0.2551], ["O", "4b", 0.1411, 0.4228, 0.7628], ["O", "4b", 0.116, 0.2194, 0.429], ["O", "4b", 0.1398, 0.1191, 0.051], ["O", "4b", 0.3599, 0.2512, 0.0219], ["O", "4b", 0.3869, 0.3178, 0.6826], ["O", "4b", 0.4416, 0.1623, 0.3841], ["O", "4b", 0.4846, 0.1517, -0.0135], ["O", "4b", 0.4913, 0.4182, 0.4]], "relaxed_in": "r²SCAN+rVV10", "starting_structure": "a calculated one from the Materials Project"}, "values": {"band_gap_eV": 7.24, "gap_type": "direct", "valence_top_at": "Γ", "conduction_bottom_at": "Γ", "least_direct_gap_eV": 7.24, "band_gap_with_spin_orbit_eV": 7.24}, "ground_state": {"method": "r²SCAN+rVV10", "program": "dft", "energy_above_hull_meV_per_atom": 0, "band_gap_eV": 5.91, "magnetic_order": "none"}, "notes_on_the_results": {"notes": ["The valence bands are as high at the zone-boundary point k = (0, 1, 0), to within 0.01 eV.", "Spin–orbit coupling doesn't change the gap in r²SCAN on this structure, and so is taken not to change HSE06's.", "The remaining notes are on the crystal's structure and ground state.", "Learned potentials relaxed some other structures of this formula and put them higher, and DFT didn't calculate them, so one may still be lower."]}, "run_times": {"this_property": ["HSE06 single point with band energies (53 atoms, 12 k-points, bands at 4 k-points): 16 s on 16 vCPUs (AMD EPYC).", "r²SCAN single point, 2 runs (53 atoms): 13 s (96 k-points) and 15 s (32 k-points) on 16 vCPUs.", "r²SCAN single point with band energies, 2 runs (53 atoms, 32 k-points): 15 s (bands at 10 k-points) and 37 s (bands at 48 k-points) on 16 vCPUs (Intel Xeon).", "r²SCAN+SOC single point with band energies (53 atoms, 32 k-points, with a search for the band edges over many further k-points): 2.4 min on 16 vCPUs (Intel Xeon).", "Together these used 64 vCPU-minutes.", "Of these, the runs added for a study of the band edges with spin–orbit coupling (methods run: r²SCAN, r²SCAN+SOC) used 59 vCPU-minutes.", "A calculation may also rest on runs that weren't added for it."]}}